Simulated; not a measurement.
{"step": "Al(CH3CH(CH2)CH3)F* → Al(CH3CH(CH2)CH3)* + F*", "abbreviations": {"CH3CH(CH2)CH3": "isobutyl, C4H9"}, "face": "RhAl(110)", "about": "Part of a network of reactions for the thermal atomic layer deposition of RhAl on itself. The slab was cut from the crystal at rev-vdW-DF2's lattice (a = 2.990 Å), and is 6.4 Å thick, with its lowest 50% of atoms held and Al and Rh outermost. In rev-vdW-DF2 it had the lowest surface energy of 8 endings of 5 low-index faces that aren't polar, each in its smallest cell, at chemical potentials midway between those of the film's equilibria with its two neighbouring solids. In rev-vdW-DF2's tests of this slab with Cl, CO and an adatom, a finer k-mesh than the energies' moved an energy of adsorption by up to 0.04 eV (2.3%), a wider cell (where the site was the same) by 0.009 eV (0.5%), and more held layers by 0.06 eV (3.7%), where the percentages are of those energies' mean size.", "method": "Plane-wave PAW DFT in our DFT code. rev-vdW-DF2 made the structures and vibrations, from starts that learned potentials proposed, and r²SCAN+rVV10, optB88-vdW and RPBE are single points on those structures. optB88-vdW is close kin to rev-vdW-DF2, so their agreement shows little, and RPBE has no dispersion, so it binds large fragments too weakly. A star marks what is adsorbed. Each fragment is alone in its cell on a clean face, where a film that grows is crowded and rough. Energies are electronic, with no zero-point energy unless they say so. The slab is Al32Rh32, with its lowest 32 atoms held, in a cell of 1.01 nm² by 25 Å, with a dipole correction. Its k-mesh is 2×2 shifted for structures and 3×3 for energies, which are extrapolated from a Gaussian smearing of 0.2 eV. Each energy had a search for lower electronic states. rev-vdW-DF2's also tested for a magnet, and the other methods have spin only where it found one. Wavenumbers are with the slab held still, so by the reduced mass the stretch of a bond to one of its atoms is too low, by up to about half where that atom is much the lighter. Reactants and products are each at their lowest found, and apart, from runs that aren't among those timed here. Atoms count as bonded within 1.22 times the sum of their covalent radii plus 0.1 Å, and hollows of different stacking aren't told apart.", "search": "The learned potential PET-MAD began 18 scans and 40 guesses with the bonds half made, and refined the lowest, which it also tried at 24 other places. Another learned potential climbed from 32 copies of the lowest tops. DFT tried 4 of the lowest paths, and a lower one may exist. Moves between sites and conformers are taken to be faster than the step. One calculator jumped between all these structures, which is the likely cause of any warning on its trajectory's energy.", "known_errors": ["Against 15 barriers of small molecules on Ru, Rh, Ir and NiAl, derived from measurements (three are those of functionals that match molecular beams, one of them RPBE), the mean absolute error was 0.41 eV (46% of the mean size) in rev-vdW-DF2, 0.50 (55%) in r²SCAN+rVV10, 0.35 (39%) in optB88-vdW and 0.16 (18%) in RPBE. On average rev-vdW-DF2 put the 7 from the gas 0.56 eV (77%) too low, the 5 splittings on the surface 0.29 eV (31%) too low and the 3 recombinations 0.28 eV (22%) too high. In rev-vdW-DF2, 29 differences between them of over 0.2 eV (0.87 on average) were 58% off, and 86% had the right sign. So rev-vdW-DF2 missed our pass mark (0.2 eV and 25%, with differences under 50% off and 85% right in sign). RPBE met it. Trends between faces are barely tested. No measured case had a halogen, a precursor or a large ligand, or was on Mo or a silicide.", "In all 26 whole reactions that were checked against tabulated enthalpies (of metal halides, carbonyls and RuO₄), all four methods put the way from the gaseous precursor to the film too far uphill, by a mean 1.6 to 1.9 eV a molecule (47% to 57% of the mean size). Their spread doesn't show this error, and how it's shared among the steps is unknown.", "A random 162 steps were searched again on PET-MAD alone, about three times as hard and from another seed. In rev-vdW-DF2 its top was over 0.1 eV lower (about 14% of a typical barrier) in 24, and that much higher in 11. Only 10 of the lower ones were converged saddles that lead to the products, and those were at most 0.5 eV lower.", "As a test of the program alone, VASP made r²SCAN+rVV10 single points on the same structures for 1099 steps of smaller fragments without spin. Its barriers differed from our DFT code's by a mean 0.004 eV (0.6% of their mean size), and by at most 0.03."], "outcome": "The top is a saddle that was converged on DFT's forces, with a negative curvature along its mode. DFT relaxations from its two sides gave the structures before and after it. Those could stop at 0.05 eV/Å, so either may be a shelf and no true minimum.", "top_above_the_reactants_eV": {"rev-vdW-DF2": 0.76, "r²SCAN+rVV10": 0.85, "optB88-vdW": 0.73, "RPBE": 0.64, "range": "0.21 eV, 28% of their mean size (0.12 eV without RPBE)"}, "reaction_energy_eV": {"rev-vdW-DF2": 0.7, "r²SCAN+rVV10": 0.7, "optB88-vdW": 0.7, "RPBE": 0.54, "range": "0.16 eV, 24% of their mean size (0.00 eV without RPBE)", "signs": "agree"}, "rates": {"about": "By transition-state theory, at kT/h over the highest in free energy of the top and the two sides, with no tunnelling, diffusion or count of equivalent paths. Where two fragments meet, a constant is per site, and is to be multiplied by both coverages. The adsorbate's atoms vibrate harmonically on a rigid slab, with imaginary modes and those under 50 cm⁻¹ raised to that, which understates the entropy of what is loosely bound.", "°C": [200, 300, 400], "forward": {"rev-vdW-DF2_zero_point_change_to_the_top_eV": -0.01, "rev-vdW-DF2_prefactor_over_the_top_at_300_°C_per_s": "1.0e+13", "log10_rate_constant_per_s": {"rev-vdW-DF2": [5.0, 6.5, 7.5], "r²SCAN+rVV10": [4.0, 5.6, 6.7], "optB88-vdW": [5.3, 6.7, 7.7], "RPBE": [6.3, 7.5, 8.3], "range": [2.3, 1.9, 1.6], "range_without_RPBE": [1.3, 1.1, 1.0]}}, "backward": {"rev-vdW-DF2_zero_point_change_to_the_top_eV": -0.01, "rev-vdW-DF2_prefactor_over_the_top_at_300_°C_per_s": "1.3e+12", "log10_rate_constant_per_s": {"rev-vdW-DF2": [11.5, 11.6, 11.7], "r²SCAN+rVV10": [10.5, 10.8, 11.0], "optB88-vdW": [11.8, 11.9, 11.9], "RPBE": [11.1, 11.2, 11.4], "range": [1.3, 1.1, 0.9], "range_without_RPBE": [1.3, 1.1, 0.9]}}}, "in_rev-vdW-DF2": {"apart": {"Al(CH3CH(CH2)CH3)F*": "Al to 2 Al and 2 Rh; F to 1 Al", "Al(CH3CH(CH2)CH3)*": "Al to 2 Al and 2 Rh", "F*": "F to 1 Al"}, "along_the_path": {"before": {"eV_against_the_top_on_the_structures_mesh": -0.72, "parting_Al1–F15_Å": 1.84, "bonded": "Al to 2 Al and 2 Rh; F to 1 Al"}, "top": {"eV_against_the_top_on_the_structures_mesh": 0.0, "parting_Al1–F15_Å": 2.6, "bonded": "Al to 2 Al and 2 Rh; F to 1 Al"}, "after": {"eV_against_the_top_on_the_structures_mesh": -0.1, "parting_Al1–F15_Å": 3.83, "bonded": "Al to 2 Al and 2 Rh; F to 1 Al"}}, "at_the_top": {"bonds_to_the_slab_Å": {"Al1–Rh(s)": [2.37, 2.78], "Al1–Al(s)": [2.86, 3.15], "F15–Al(s)": [1.75]}, "own_bonds_Å": {"Al1–C2": 1.97, "C2–C5": 1.54, "C5–C7": 1.53, "C5–C11": 1.53}, "bader_charge_e": 0.16, "bader_charges_e": {"Al1": 1.74, "C2": -0.69, "C5": 0.09, "C7": 0.01, "C11": 0.01, "F15": -0.91}, "work_function_eV": {"clean": 5.05, "with_it": 4.79}, "d_band_centre_of_the_bonded_atoms_when_clean_eV": -1.61, "largest_move_of_a_slab_atom_Å": 0.48, "wavenumbers_cm-1": "121i 20 46 55 80 91 104 133 167 233 246 280 341 362 473 491 615 629 790 897 940 948 989 1001 1154 1162 1174 1289 1315 1349 1364 1382 1426 1438 1444 1453 2876 2896 2906 2908 2946 2969 2975 2998 3002", "structure_Å": "Al1 0.00 0.00 1.92; C2 0.11 0.10 3.88; H3 -0.70 0.78 4.20; H4 -0.20 -0.91 4.23; C5 1.45 0.51 4.50; H6 1.35 0.45 5.60; C7 2.57 -0.45 4.08; H8 2.76 -0.39 2.99; H9 2.32 -1.50 4.32; H10 3.52 -0.20 4.58; C11 1.81 1.95 4.14; H12 1.02 2.65 4.46; H13 1.94 2.07 3.05; H14 2.75 2.26 4.62; F15 -2.52 -0.61 2.16; Al(s) -1.29 1.52 -0.12; Al(s) 2.25 -1.00 -0.04; Rh(s) 1.29 1.42 -0.09; Rh(s) -0.35 -0.98 -0.21; Al(s) -2.91 -0.93 0.48"}}, "run_times": ["a search for a fragment's poses with the learned potential PET-MAD (79 atoms): 567 s on 16 vCPUs (AMD EPYC).", "a search for a step's saddles with the learned potential PET-MAD (79 atoms): 1,098 s on 16 vCPUs (AMD EPYC).", "rev-vdW-DF2 search for a saddle and its ends in our DFT code, with the learned potential PET-MAD choosing the steps, 2 runs (79 atoms): 324 to 1,757 s each on 16 vCPUs (AMD EPYC, Intel Xeon).", "rev-vdW-DF2 relaxation of a slab in our DFT code (64 atoms): 21 s on 16 vCPUs (AMD EPYC).", "rev-vdW-DF2 single point on a slab in our DFT code, with a search for lower electronic states, 3 runs (64 to 79 atoms): 12 to 586 s each on 16 vCPUs (AMD EPYC, Intel Xeon).", "r²SCAN+rVV10 single point on a slab in our DFT code, with a search for lower electronic states, 2 runs (64 to 79 atoms): 72 to 438 s each on 16 vCPUs (AMD EPYC, Intel Xeon).", "optB88-vdW single point on a slab in our DFT code, with a search for lower electronic states, 2 runs (64 to 79 atoms): 21 to 174 s each on 16 vCPUs (AMD EPYC, Intel Xeon).", "RPBE single point on a slab in our DFT code, with a search for lower electronic states, 2 runs (64 to 79 atoms): 18 to 33 s each on 16 vCPUs (AMD EPYC).", "searches for saddles and their ends with a learned potential, and not DFT (79 atoms): 42 s on one shared H100.", "rev-vdW-DF2 force constants of an adsorbate by finite differences in our DFT code, 3 runs (79 atoms): 503 to 634 s each on 16 vCPUs (AMD EPYC, Intel Xeon)."]}